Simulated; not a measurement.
{"formula": "C20H26CoF8N4O10", "space_group": "P-1", "property": "Bader charges", "method": {"name": "r²SCAN+rVV10, with Bader's analysis of the density", "program": "our DFT code", "known_error": "In our tests on over 100 crystals, our DFT code's and VASP's mean charges of an element differed by 0.01 e in the median, and by about 0.3 e at most, in perchlorates, where our DFT code's match a calculation with all the electrons."}, "notes": ["Sites are numbered by element in the order of the structure's list, and are given only where an element's atoms differ by 0.05 e or more.", "A Bader charge is not an oxidation state: in a salt it's usually smaller, and in an alloy it also counts how the atoms share the space.", "Our own script averages the atoms' charges, and gives any maximum of the density on a bond between two like atoms of a non-metal or metalloid to those atoms.", "The remaining notes are on the crystal's structure and ground state.", "Without a U, the gap in r²SCAN+rVV10 of a compound with moments on an open d shell can be several times too narrow.", "r²SCAN+rVV10 can choose the wrong magnetic order, or give one to a crystal that really has none."], "caution": "The crystal's structure or ground state is in some doubt; see the notes after the results.", "values": {"mean_charges_e": {"N": -1.34, "H": 0.19, "Co": 1.45, "C": 0.85, "O": -1.25, "F": -0.67}, "charges_of_unlike_sites_e": {"H1": 0.18, "H2": 0.15, "H3": 0.64, "H4": 0.63, "H5": 0.13, "H6": 0.1, "H7": 0.23, "H8": 0.03, "H9": 0.06, "H10": 0.02, "H11": 0.08, "H12": 0.07, "H13": 0.08, "C1": 1.2, "C2": 1.2, "C3": 1.83, "C4": 1.82, "C5": 0.41, "C6": 0.4, "C7": 0.3, "C8": 0.32, "C9": -0.02, "C10": 1.06}, "mean_basin_volumes_Å3": {"N": 11.2, "H": 5.3, "Co": 9.3, "C": 7.5, "O": 16.2, "F": 14.6}}, "structure": {"cell": {"a": 8.881, "b": 9.209, "c": 9.534, "alpha": 68.44, "beta": 88.07, "gamma": 66.04}, "sites": [["N", "2i", 0.4098, 0.4463, 0.3224], ["N", "2i", 0.4574, 0.2902, 0.5635], ["H", "2i", 0.1915, 0.6638, 0.3215], ["H", "2i", 0.253, 0.4611, 0.6335], ["H", "2i", 0.267, 1.0259, 0.9658], ["H", "2i", 0.2651, 0.8861, 0.9051], ["H", "2i", 0.311, 0.5775, 0.0938], ["H", "2i", 0.3332, 0.8814, 0.2751], ["H", "2i", 0.3795, 0.7977, 0.5906], ["H", "2i", 0.3804, 0.0194, 0.7004], ["H", "2i", 0.4347, 0.1124, 0.167], ["H", "2i", 0.4239, 0.0605, 0.3633], ["H", "2i", 0.5037, 0.3887, 0.1384], ["H", "2i", 0.4985, 0.418, 0.8601], ["H", "2i", 0.4763, 0.1921, 0.7974], ["Co", "1a", 0, 0, 0], ["C", "2i", 0.0029, 0.9234, 0.5713], ["C", "2i", 0.0135, 0.4954, 0.9209], ["C", "2i", 0.0687, 0.9244, 0.719], ["C", "2i", 0.0786, 0.3092, 0.925], ["C", "2i", 0.2874, 0.5385, 0.3882], ["C", "2i", 0.3174, 0.4395, 0.5402], ["C", "2i", 0.4327, 0.5028, 0.1621], ["C", "2i", 0.4646, 0.8539, 0.2892], ["C", "2i", 0.488, 0.011, 0.2799], ["C", "2i", 0.4887, 0.7032, 0.5698], ["O", "2i", 0.0322, 0.743, 0.0733], ["O", "2i", 0.0401, 0.9938, 0.2177], ["O", "2i", 0.2226, 0.85, 0.7543], ["O", "2i", 0.2313, 0.2325, 0.9283], ["O", "2i", 0.2531, 0.9175, 0.9949], ["F", "2i", 0.1021, 0.7768, 0.5512], ["F", "2i", 0.1344, 0.4009, 0.1718], ["F", "2i", 0.1225, 0.5639, 0.8633], ["F", "2i", 0.1528, 0.0699, 0.4236]], "relaxed_in": "r²SCAN+rVV10", "starting_structure": "a measured one from the Crystallography Open Database"}, "ground_state": {"method": "r²SCAN+rVV10", "program": "our DFT code", "energy_above_hull_meV_per_atom": 250, "magnetic_order": "ferromagnetic", "kind_of_order_is_decided_in_this_method": false}, "notes_on_the_results": {"notes": ["The basins leave out 5% of the cell, where the density is under 0.001 electrons per bohr³.", "The remaining notes are on the crystal's structure and ground state.", "The magnetic order is undecided, since the lowest states are too close to rank with confidence. The spins lie 8.9 Å or more apart and hardly couple, so they would be paramagnetic at all but the lowest temperatures."]}, "run_times": {"this_property": ["Our DFT code, r²SCAN+rVV10 single point with Bader charges (69 atoms, 64 k-points, spin-polarised): 4.4 min on 16 vCPUs (AMD EPYC)."]}}